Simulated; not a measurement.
{"formula": "LaY2AlC", "space_group": "P4/mmm", "property": "Bader charges", "method": {"name": "r²SCAN, with Bader's analysis of the density", "program": "our DFT code", "known_error": "In our tests on over 100 crystals, our DFT code's and VASP's mean charges of an element differed by 0.01 e in the median, and by about 0.3 e at most, in perchlorates, where our DFT code's match a calculation with all the electrons."}, "notes": ["A Bader charge is not an oxidation state: in a salt it's usually smaller, and in an alloy it also counts how the atoms share the space.", "Our own script averages the atoms' charges, and gives any maximum of the density on a bond between two like atoms of a non-metal or metalloid to those atoms.", "Electrons between the atoms, as in an electride, count as an atom's unless the density has a maximum there."], "structure": {"cell": {"a": 4.933, "c": 5.169}, "sites": [["La", "1a", 0, 0, 0], ["Y", "2e", 0, 0.5, 0.5], ["Al", "1c", 0.5, 0.5, 0], ["C", "1b", 0, 0, 0.5]], "relaxed_in": "r²SCAN", "starting_structure": "a calculated one from the Alexandria database"}, "values": {"mean_charges_e": {"La": 1.31, "Y": 1.56, "Al": -2.17, "C": -2.26}, "mean_basin_volumes_Å3": {"La": 24.3, "Y": 18.4, "Al": 45.4, "C": 19.3}}, "ground_state": {"method": "r²SCAN", "program": "our DFT code", "energy_above_hull_meV_per_atom": 56, "magnetic_order": "none"}, "run_times": {"this_property": ["Our DFT code, r²SCAN single point with Bader charges (5 atoms, 686 k-points): 11 s on 4 vCPUs (AMD EPYC)."]}}